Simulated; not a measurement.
{"material": "amorphous SiO₂/largely crystalline HfO₂ with an oxide layer of 50% Sr and 50% V", "family": "dipole layers between amorphous silica and largely crystalline hafnia", "design": {"dopant": "V", "codopant": "Sr", "share": 50}, "added_cations_1e14_per_cm2": {"Sr": 3.63, "V": 3.63}, "method": "Learned potentials made this structure. NEP89 quenched the two films, and PET-MAD relaxed them, and then, with every mass set to 25 u, melted the middle of the stack at 5000 K, held it at 3200 K for 4.5 ps, cooled it to 1400 K in 9 ps and then to 100 K, and relaxed it. r²SCAN at 500 eV (PAW, Γ point, dipole correction) then relaxed it for up to 12 steps, towards 0.12 eV/Å. Atoms tagged 0 stayed where the potentials put them, and those tagged 2 moved as one body. The undoped stacks' and crystalline oxides' values were calculated beforehand in the DFT code, with the same PAW files. A threshold shift is the vacuum step of a blank, which is the same stack with a layer of HfO₂, less this stack's.", "check_against_measurements": "This method missed its check: for six elements, differences between mean shifts were 0.32 V off, where 0.25 was allowed and predicting no change gives 0.44. That supports a large change's direction, and not its size. The other quantities are unchecked. Measured with Sr alone, in other stacks: the most negative of five caps of unknown dose (Kirsch et al., Applied Physics Letters, 2008), whose shifts were 0.25 to 0.6 V in size (Sivasubramani et al., VLSI Symposium 2007). No measured shift was compared for V.", "limits": "There is no silicon channel, gate metal or fixed charge, and the layer was put at the interface by hand. The potentials have no explicit long-range electrostatics. PET-MAD's energies favour large dipoles more than r²SCAN's do, so it probably exaggerates differences between layers. The slab's free faces can set its gap. The melt's height is fixed by an assumed volume for each oxide, which the added thickness mostly repeats.", "note": "This is one small glass. Its step scatters from glass to glass by 0.6 to 1.2 V, depending on the layer, so only the mean of many is a prediction. A state's shares are as the DFT code divides it among the atoms, and another division would give other shares.", "zero_of_the_shifts": "The blank only adds HfO₂ to HfO₂, which should shift nothing, yet its vacuum step lies 0.26 ± 0.05 V from that of the stack with no layer, for an unknown cause. So the zero of these shifts is unsure by about that much, and those from the blank were mostly more negative than the measured ones.", "threshold_shift_of_all_cells_V": {"mean": -0.648, "standard_error": 0.08, "cells": 126, "mean_from_the_stack_with_no_layer": -0.387}, "r2SCAN": {"vacuum_step_hafnia_less_silica_eV": -1.274, "slab_gap_eV": 1.473, "highest_filled_state_shares": {"Si": 0.05, "O": 0.94, "Hf": 0.0, "V": 0.0, "Sr": 0.01}, "lowest_empty_state_shares": {"Si": 0.0, "O": 0.22, "Hf": 0.03, "V": 0.75, "Sr": 0.0}, "threshold_shift_V": -0.638, "largest_force_left_eV_per_angstrom": 0.112, "dopants": {"Sr": {"effective_coordination_number": 4.89, "oxygen_bond_angstrom": 2.528, "share_of_its_oxygens_on_Si": 0.26, "share_of_its_oxygens_on_Hf": 0.53}, "V": {"effective_coordination_number": 4.12, "oxygen_bond_angstrom": 1.749, "share_of_its_oxygens_on_Si": 0.06, "share_of_its_oxygens_on_Hf": 0.67}}, "Si_O_Si_bridges": 46, "oxygens_on_one_Si": 4, "O_O_bonds": 0}, "structure_from_the_learned_potentials": {"cell_angstrom": [10.5, 10.5, 30.0], "elements": "Si Si O O O O Si Si O Si Si Si O O Si O O O O O Si Si Si O Si Si O O Si Si O Si O O O O O Si Si O O O O O O O O O O O Si O Si O O O Si O O O Si O O O O O O O O Si Si O O O O O O O O Hf Hf O Hf Hf O O Hf O O Hf Hf O O O Hf O O O O O O O Hf O O Hf Hf Hf Hf O O Hf Hf O O O Hf Hf O O O O O O Hf O O Hf Hf O O O O Hf O O Hf O O O Hf O Hf O V O Sr V O O O O O O O O O O O Sr V Sr V O Sr O", "tags": "0101000101110111110101010110000011101111000110111011010110100001100110101222221122222221122112121212111111122221122122211121221212122111112211111111111111111111111111", "positions_angstrom": [[0.085, 1.847, 6.525], [1.032, 8.098, 9.517], [5.733, 1.923, 9.188], [1.426, 2.723, 11.664], [9.48, 2.924, 5.894], [9.494, 8.159, 6.465], [8.336, 3.964, 6.521], [1.191, 8.611, 12.55], [6.788, 7.422, 6.236], [3.001, 3.312, 11.645], [6.865, 1.84, 10.335], [3.828, 8.89, 13.553], [6.843, 3.628, 5.946], [3.943, 7.785, 12.378], [5.174, 7.445, 11.406], [2.752, 4.951, 11.927], [5.917, 6.108, 11.904], [10.209, 9.052, 13.081], [8.656, 5.58, 6.417], [8.174, 7.242, 13.078], [0.212, 9.227, 6.816], [10.478, 3.44, 11.669], [4.4, 2.756, 8.793], [0.487, 6.021, 20.688], [8.275, 7.118, 6.897], [8.862, 7.168, 9.937], [1.302, 8.815, 10.953], [4.267, 8.167, 5.454], [3.259, 9.254, 6.204], [3.869, 7.798, 8.572], [1.657, 8.867, 6.093], [5.261, 3.991, 6.208], [7.142, 2.289, 14.074], [8.224, 5.96, 10.792], [1.398, 7.075, 12.998], [4.216, 2.88, 5.582], [1.537, 4.8, 14.288], [6.325, 10.0, 12.368], [7.512, 5.984, 12.254], [3.593, 3.247, 10.1], [1.594, 2.156, 5.976], [10.28, 0.24, 6.329], [2.362, 7.375, 9.0], [4.765, 7.654, 9.885], [2.308, 9.476, 13.376], [8.092, 7.309, 8.518], [8.323, 1.601, 9.648], [3.88, 2.597, 12.722], [7.003, 3.069, 11.388], [3.715, 9.208, 7.775], [7.754, 3.115, 12.851], [8.827, 8.522, 10.88], [5.203, 6.975, 6.133], [9.338, 2.69, 12.582], [8.313, 3.641, 8.102], [7.792, 9.871, 13.118], [8.738, 8.653, 12.506], [0.012, 2.103, 8.127], [10.432, 6.917, 9.653], [4.516, 6.73, 7.573], [3.172, 1.799, 6.253], [5.078, 5.465, 5.508], [3.427, 1.845, 7.864], [0.11, 4.972, 12.196], [9.953, 3.612, 10.16], [3.462, 0.288, 5.697], [4.916, 3.97, 7.82], [6.277, 8.596, 11.608], [6.394, 0.623, 11.274], [9.313, 2.744, 8.995], [1.512, 5.477, 12.821], [0.502, 9.185, 8.435], [10.034, 2.226, 17.072], [4.362, 4.303, 22.733], [1.886, 2.547, 24.491], [4.695, 6.052, 24.545], [9.945, 2.545, 24.546], [1.886, 6.05, 24.492], [4.969, 10.079, 13.288], [9.651, 5.909, 19.198], [3.252, 9.549, 23.018], [7.135, 9.551, 24.49], [5.84, 7.798, 24.12], [0.588, 4.294, 24.12], [4.362, 0.8, 22.734], [1.834, 7.8, 22.532], [0.587, 7.796, 24.119], [8.231, 0.782, 18.958], [3.78, 9.544, 17.353], [0.591, 0.795, 24.121], [8.503, 9.548, 23.018], [8.23, 4.27, 18.843], [8.23, 6.055, 20.802], [9.615, 0.797, 22.733], [4.402, 2.617, 18.811], [7.085, 7.796, 22.532], [5.741, 9.512, 20.857], [1.886, 9.548, 24.491], [2.025, 5.814, 16.706], [7.136, 6.051, 24.492], [8.297, 9.45, 20.808], [0.484, 9.565, 20.667], [6.874, 4.327, 20.397], [2.959, 9.69, 20.811], [4.064, 4.605, 15.355], [1.636, 7.745, 20.457], [1.702, 4.255, 20.429], [3.251, 6.052, 23.018], [5.837, 0.798, 24.12], [4.694, 9.548, 24.545], [7.132, 2.548, 24.49], [4.311, 9.479, 19.282], [9.594, 9.566, 19.23], [9.945, 6.046, 24.543], [1.835, 4.299, 22.535], [2.108, 2.864, 16.334], [8.502, 2.546, 23.019], [8.502, 6.046, 23.018], [4.692, 2.552, 24.546], [2.983, 5.956, 20.9], [2.968, 2.551, 20.878], [9.306, 9.109, 16.841], [9.612, 4.294, 22.734], [5.754, 2.62, 20.508], [3.252, 2.551, 23.018], [7.084, 0.798, 22.534], [8.221, 2.596, 20.854], [5.837, 4.3, 24.121], [9.487, 2.549, 19.165], [7.082, 4.3, 22.535], [5.589, 6.281, 20.363], [1.835, 0.801, 22.533], [9.613, 7.797, 22.731], [6.849, 7.886, 20.387], [8.287, 7.673, 18.817], [3.158, 7.649, 19.147], [6.774, 0.835, 20.418], [4.626, 6.414, 17.62], [4.363, 7.8, 22.731], [9.945, 9.546, 24.545], [1.64, 0.9, 20.418], [0.31, 7.805, 18.84], [5.395, 8.724, 16.509], [5.936, 8.497, 18.56], [4.212, 5.88, 19.136], [5.21, 0.75, 19.078], [6.206, 4.716, 16.548], [2.457, 4.55, 15.752], [0.283, 0.696, 18.801], [4.045, 8.261, 15.002], [7.708, 4.716, 13.219], [6.288, 10.241, 15.865], [7.034, 7.32, 16.196], [9.449, 6.27, 16.985], [3.107, 4.447, 18.906], [5.126, 2.632, 17.042], [0.278, 4.249, 18.892], [1.236, 0.275, 16.221], [0.402, 2.505, 20.646], [8.422, 0.704, 15.499], [1.183, 1.589, 17.172], [4.697, 1.817, 14.782], [8.481, 7.622, 17.04], [5.511, 4.452, 18.883], [1.849, 8.232, 16.7], [2.539, 1.498, 18.567]]}, "structure_after_r2SCAN": {"cell_angstrom": [10.5, 10.5, 30.0], "elements": "Si Si O O O O Si Si O Si Si Si O O Si O O O O O Si Si Si O Si Si O O Si Si O Si O O O O O Si Si O O O O O O O O O O O Si O Si O O O Si O O O Si O O O O O O O O Si Si O O O O O O O O Hf Hf O Hf Hf O O Hf O O Hf Hf O O O Hf O O O O O O O Hf O O Hf Hf Hf Hf O O Hf Hf O O O Hf Hf O O O O O O Hf O O Hf Hf O O O O Hf O O Hf O O O Hf O Hf O V O Sr V O O O O O O O O O O O Sr V Sr V O Sr O", "tags": "0101000101110111110101010110000011101111000110111011010110100001100110101222221122222221122112121212111111122221122122211121221212122111112211111111111111111111111111", "positions_angstrom": [[0.085, 1.847, 6.525], [1.054, 8.127, 9.522], [5.733, 1.923, 9.188], [1.47, 2.773, 11.672], [9.48, 2.924, 5.894], [9.494, 8.159, 6.465], [8.336, 3.964, 6.521], [1.247, 8.681, 12.516], [6.788, 7.422, 6.236], [3.042, 3.365, 11.639], [6.884, 1.895, 10.315], [3.897, 8.999, 13.555], [6.843, 3.628, 5.946], [4.008, 7.856, 12.421], [5.207, 7.523, 11.408], [2.79, 5.01, 11.849], [5.96, 6.198, 11.922], [10.262, 9.111, 13.041], [8.656, 5.58, 6.417], [8.213, 7.321, 13.07], [0.212, 9.227, 6.816], [10.525, 3.485, 11.646], [4.4, 2.756, 8.793], [0.791, 6.519, 20.599], [8.275, 7.118, 6.897], [8.884, 7.21, 9.926], [1.363, 8.906, 10.921], [4.267, 8.167, 5.454], [3.259, 9.254, 6.204], [3.869, 7.798, 8.572], [1.657, 8.867, 6.093], [5.261, 3.991, 6.208], [7.188, 2.388, 14.0], [8.256, 6.007, 10.789], [1.442, 7.138, 12.897], [4.216, 2.88, 5.582], [1.645, 4.917, 14.234], [6.373, 10.083, 12.362], [7.553, 6.067, 12.242], [3.611, 3.256, 10.095], [1.594, 2.156, 5.976], [10.28, 0.24, 6.329], [2.362, 7.375, 9.0], [4.762, 7.699, 9.893], [2.351, 9.522, 13.389], [8.092, 7.309, 8.518], [8.334, 1.599, 9.638], [3.923, 2.687, 12.738], [7.064, 3.164, 11.32], [3.715, 9.208, 7.775], [7.802, 3.208, 12.787], [8.846, 8.576, 10.852], [5.203, 6.975, 6.133], [9.384, 2.753, 12.575], [8.313, 3.641, 8.102], [7.852, 9.945, 13.076], [8.786, 8.724, 12.477], [0.012, 2.103, 8.127], [10.457, 6.949, 9.683], [4.516, 6.73, 7.573], [3.172, 1.799, 6.253], [5.078, 5.465, 5.508], [3.427, 1.845, 7.864], [0.156, 5.018, 12.159], [9.973, 3.619, 10.144], [3.462, 0.288, 5.697], [4.916, 3.97, 7.82], [6.298, 8.69, 11.582], [6.424, 0.722, 11.294], [9.313, 2.744, 8.995], [1.563, 5.545, 12.75], [0.502, 9.185, 8.435], [10.343, 2.657, 16.972], [4.669, 4.806, 22.637], [2.193, 3.051, 24.394], [5.002, 6.556, 24.448], [10.252, 3.049, 24.449], [2.193, 6.553, 24.395], [5.013, 10.187, 13.264], [9.937, 6.398, 19.124], [3.559, 10.053, 22.921], [7.442, 10.054, 24.393], [6.147, 8.302, 24.023], [0.895, 4.798, 24.024], [4.669, 1.304, 22.638], [2.142, 8.304, 22.436], [0.894, 8.299, 24.023], [8.512, 1.278, 18.855], [4.06, 10.011, 17.243], [0.898, 1.299, 24.024], [8.81, 10.052, 22.921], [8.511, 4.763, 18.751], [8.526, 6.548, 20.722], [9.922, 1.3, 22.636], [4.677, 3.089, 18.75], [7.392, 8.299, 22.436], [6.018, 10.001, 20.765], [2.193, 10.051, 24.394], [2.259, 6.144, 16.546], [7.443, 6.554, 24.396], [8.576, 9.941, 20.701], [0.754, 10.057, 20.581], [7.161, 4.826, 20.299], [3.246, 10.183, 20.718], [4.274, 4.976, 15.159], [1.912, 8.261, 20.37], [1.983, 4.743, 20.337], [3.558, 6.555, 22.922], [6.144, 1.302, 24.024], [5.001, 10.052, 24.448], [7.44, 3.051, 24.393], [4.593, 9.989, 19.173], [9.867, 10.053, 19.13], [10.252, 6.55, 24.446], [2.142, 4.802, 22.438], [2.455, 3.17, 16.256], [8.808, 3.049, 22.922], [8.809, 6.55, 22.921], [4.999, 3.056, 24.45], [3.305, 6.441, 20.786], [3.264, 3.049, 20.775], [9.532, 9.59, 16.787], [9.919, 4.798, 22.638], [6.055, 3.112, 20.419], [3.559, 3.054, 22.921], [7.392, 1.301, 22.437], [8.521, 3.092, 20.757], [6.144, 4.803, 24.025], [9.776, 3.048, 19.07], [7.389, 4.804, 22.438], [5.887, 6.756, 20.265], [2.142, 1.304, 22.436], [9.92, 8.301, 22.634], [7.122, 8.381, 20.306], [8.547, 8.13, 18.722], [3.424, 8.141, 19.062], [7.073, 1.324, 20.325], [4.838, 6.89, 17.52], [4.67, 8.304, 22.635], [10.252, 10.05, 24.448], [1.924, 1.384, 20.337], [0.586, 8.296, 18.764], [5.622, 9.053, 16.442], [6.185, 8.939, 18.479], [4.477, 6.359, 19.065], [5.524, 1.237, 18.985], [6.368, 5.159, 16.395], [2.694, 4.855, 15.631], [0.554, 1.18, 18.735], [4.191, 8.46, 15.029], [7.769, 4.796, 13.194], [6.528, 10.54, 15.763], [7.301, 7.686, 16.157], [9.776, 6.752, 16.912], [3.368, 4.935, 18.801], [5.356, 3.09, 16.966], [0.559, 4.742, 18.811], [1.496, 0.627, 16.184], [0.692, 2.995, 20.551], [8.649, 1.046, 15.392], [1.456, 1.962, 17.105], [4.845, 2.009, 14.809], [8.759, 8.066, 16.957], [5.765, 4.935, 18.798], [2.148, 8.563, 16.675], [2.829, 1.909, 18.501]]}, "run_times": ["melt and quench of 2 cells with the learned potential PET-MAD, 64 runs (166 atoms): 2,007 to 5,670 s each on 4 vCPUs (AMD EPYC, Intel Xeon).", "r²SCAN relaxation, 128 runs (166 atoms): 115 to 1,144 s each on 16 vCPUs (AMD EPYC, Intel Xeon).", "HSE06 single point, 4 runs (166 atoms): 723 to 1,045 s each on 16 vCPUs (AMD EPYC, Intel Xeon)."]}